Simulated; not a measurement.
{"formula": "Ti3CTe3", "space_group": "P2_1/m", "property": "plasma frequency and Fermi velocity", "method": {"name": "r²SCAN+rVV10", "program": "The DFT code and BoltzTraP2 26.3.1", "known_error": "In our tests on 28 metals, its plasma frequencies missed the measured ones by 13% in the median and were mostly too high, most of all in the magnets Fe and FeSn, at 1.7 and 2.6 times the measured."}, "notes": ["BoltzTraP2 interpolated the bands from 1439 irreducible k-points. The sums over the Fermi surface are at 300 K, without spin–orbit coupling. The plasma frequency is Drude's, unscreened. All electrons are taken to have one mean free path λ, which isn't calculated. Correlations that make electrons heavier are left out."], "caution": "Some of these results are doubtful; see the notes after them.", "values": {"plasma_frequency_eV": 2.12, "rms_fermi_velocity_1e5_m_per_s": 3.14, "resistivity_times_mean_free_path_1e-16_ohm_m2": 37.5, "lowest_plasma_frequency_eV": 0.56, "highest_plasma_frequency_eV": 3.5, "resistivity_times_mean_free_path_along_best_axis_1e-16_ohm_m2": 14.3, "resistivity_times_mean_free_path_along_worst_axis_1e-16_ohm_m2": 337}, "structure": {"cell": {"a": 7.666, "b": 3.443, "c": 10.844, "beta": 92.51}, "sites": [["Ti", "2e", 0.0847, 0.25, 0.4072], ["Ti", "2e", 0.1122, 0.25, 0.7997], ["Ti", "2e", 0.7143, 0.25, 0.387], ["C", "2e", 0.1103, 0.25, 0.6072], ["Te", "2e", 0.1388, 0.25, 0.1397], ["Te", "2e", 0.6213, 0.25, 0.6207], ["Te", "2e", 0.6244, 0.25, 0.1377]], "relaxed_in": "r²SCAN+rVV10", "starting_structure": "a calculated one from the Alexandria database"}, "ground_state": {"method": "r²SCAN+rVV10", "program": "dft", "energy_above_hull_meV_per_atom": 84, "magnetic_order": "none"}, "notes_on_the_results": {"notes": ["The plasma frequency is 3.50 eV along b, 0.93 at 7° from the normal to the bc plane and 0.56 at 7° from c, with a root mean square of 2.12. On their own k-mesh, these sums have 0.36 states per eV and atom at the Fermi level.", "The resistivity times λ is 14.3 × 10⁻¹⁶ Ω m² along b, 137 at 6° from the normal to the bc plane and 337 at 6° from c, with a harmonic mean of 37.5.", "Its free electrons move almost only along one direction. Such a metal often opens a gap by a Peierls distortion, which needs a larger cell or less symmetry than the relaxation allows."]}, "run_times": {"this_property": ["r²SCAN+rVV10 single point with band energies, 8 runs (14 atoms, 144 k-points): from 16 s (bands at 80 k-points) to 78 s (bands at 719 k-points) on 16 vCPUs (Intel Xeon), summing to 6.0 min.", "BoltzTraP2, band interpolation and Boltzmann transport, 4 runs (14 atoms, 8 bands): from 3 s (80 irreducible k-points) to 9 s (1,439 irreducible k-points) on 4 vCPUs (AMD EPYC), summing to 19 s.", "Together these used 98 vCPU-minutes."]}}